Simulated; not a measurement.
{"formula": "ZrTa2Te6", "space_group": "C2/m", "property": "one free layer's structure and bands, and the energy to peel it off the crystal", "method": {"name": "r²SCAN+rVV10", "program": "dft", "known_error": "In our tests its exfoliation energies lay within the wide scatter of measurements for three crystals and 35% under the one measurement for a fourth, and of gapless layers only graphene has been compared, whose work function it put 0.3 eV too low."}, "notes": ["The layer's values leave out spin–orbit coupling.", "The shortest contact between the crystal's layers is Te–Te.", "The layer was relaxed with about 14 Å of vacuum between its images, keeping its symmetry, and wasn't tested for distortions or unstable vibrations. Its cell is converged to about 0.3% by its stress, with any steps made between relaxations in fixed cells.", "The space group and the ground state are the bulk crystal's, as are the sizes of the errors in the later notes, though their warnings about the method hold for the layer too."], "caution": "Some of these results are doubtful; see the notes after them.", "values": {"exfoliation_energy_meV_per_Å2": 23.4, "exfoliation_energy_meV_per_atom": 97, "exfoliation_energy_from_a_better_stacking_meV_per_Å2": 24.0, "layer_band_gap_eV": 0.0, "layer_states_at_fermi_level_per_eV_per_atom": 0.64, "layer_work_function_eV": 4.62, "layer_magnetic_order": "none", "layer_thickness_between_outermost_nuclei_Å": 3.63, "layer_strain_when_freed_percent": 0.0, "layer_spacing_in_the_crystal_Å": 6.85, "shortest_contact_between_layers_Å": 3.86}, "structure": {"free_layer": {"layer_group_in_its_standard_setting": "c2/m11", "cell": {"a": 3.78, "b": 10.035, "gamma": 100.86}, "columns": ["element", "x", "y", "height_Å"], "atoms": [["Zr", 0.0, 0.0, 0.0], ["Ta", 0.6706, 0.3413, -0.002], ["Ta", 0.3293, 0.6587, 0.002], ["Te", 0.5597, 0.1193, -1.815], ["Te", 0.2219, 0.4437, -1.796], ["Te", 0.8846, 0.7692, -1.772], ["Te", 0.1154, 0.2308, 1.772], ["Te", 0.7781, 0.5563, 1.796], ["Te", 0.4403, 0.8807, 1.815]], "relaxed_in": "r²SCAN+rVV10"}, "bulk_crystal": {"cell": {"a": 15.192, "b": 3.78, "c": 9.489, "beta": 110.56}, "sites": [["Zr", "2a", 0, 0, 0], ["Ta", "4i", 0.3288, 0, 0.6585], ["Te", "4i", 0.0293, 0, 0.3165], ["Te", "4i", 0.3101, 0, 0.3567], ["Te", "4i", 0.3524, 0, 0.9688]], "relaxed_in": "r²SCAN+rVV10", "starting_structure": "a calculated one from the Alexandria database"}}, "ground_state": {"method": "r²SCAN+rVV10", "program": "dft", "energy_above_hull_meV_per_atom": 42, "magnetic_order": "none"}, "notes_on_the_results": {"notes": ["By an estimate from runs of rigid layers, the crystal would gain 0.6 meV/Å² by sliding its layers to another stacking."]}, "run_times": {"this_property": ["r²SCAN+rVV10 single point, 13 runs (9 atoms): from 14 s (90 k-points, cell with vacuum) to 63 s (90 k-points, spin-polarised, cell with vacuum) on 16 vCPUs (AMD EPYC), summing to 8.5 min.", "r²SCAN+rVV10 relaxation in a fixed cell, 3 runs (9 atoms, 90 k-points, cell with vacuum, 4 steps): 23 to 26 s each on 16 vCPUs (AMD EPYC), summing to 72 s.", "r²SCAN+rVV10 single point with band energies (9 atoms, 90 k-points, bands at 96 k-points, cell with vacuum): 25 s on 16 vCPUs (AMD EPYC).", "Together these used 2.7 vCPU-hours."]}}